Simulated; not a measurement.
{"formula": "C6H8KN5O2", "space_group": "C2/c", "property": "surface energy and band edges", "of": {"face": "(1 0 -1)", "termination": "half a plane of K, with 2 H at 0.77 Å beneath it as cut"}, "method": {"name": "r²SCAN+rVV10 on a slab, with HSE06 for the band edges that are marked so", "program": "dft", "known_error": "In our tests on ten faces, ionisation energies were on average 0.4 eV off in HSE06 and 0.8 in r²SCAN, and up to 1.1 and 1.7 too low (MgO), and seven faces' affinities 0.3 and 0.4 eV off on average, and up to 0.9 and 1.2; the surface energy is untested."}, "notes": ["The band edges are the crystal's own, and leave out the face's states in the gap.", "Layers, chains or molecules can stay where the learned potential left them, with forces under the limit, so the outer atoms' moves are unsure.", "The cut leaves half of one plane on each side, and a face that ends in a whole plane can have very different values.", "The cut breaks 3.0 K–O (2.69 to 2.70 Å) and 1.5 K–N (2.87 Å) bonds per nm², for the two new faces together.", "The slab is bare and stoichiometric. A learned potential (PET-OMat) chose its cut and starting positions, from which r²SCAN+rVV10 relaxed it, with its middle held. A reconstruction may have been missed.", "The remaining notes are on the crystal's structure and ground state.", "The gap in r²SCAN+rVV10 is typically 20 to 30% too narrow, by our tests."], "caution": "Some of these results are doubtful; see the notes after them.", "structure": {"cell": {"a": 12.009, "b": 12.257, "c": 7.041, "beta": 116.21}, "sites": [["K", "4a", 0, 0, 0], ["C", "4e", 0, 0.413, 0.25], ["C", "4e", 0, 0.5316, 0.25], ["C", "8f", 0.101, 0.2415, 0.2762], ["C", "8f", 0.1059, 0.3544, 0.2785], ["O", "8f", 0.1576, 0.0925, 0.8668], ["N", "4e", 0, 0.1845, 0.25], ["N", "8f", 0.0605, 0.3041, 0.7835], ["N", "8f", 0.1015, 0.4062, 0.8061], ["H", "8f", 0.1361, 0.1705, 0.8458], ["H", "8f", 0.1819, 0.1943, 0.2952], ["H", "8f", 0.1898, 0.3958, 0.2974], ["H", "8f", 0.2411, 0.0889, 0.9857]], "relaxed_in": "r²SCAN+rVV10", "starting_structure": "a measured one from the Crystallography Open Database", "slab": {"atoms": 264, "thickness_A": 20.9, "surface_cell": {"a": 10.91, "b": 12.26, "gamma": 90.0}}}, "values": {"surface_energy_J_per_m2": 0.22, "ionisation_energy_eV": 5.83, "electron_affinity_eV": 1.86, "ionisation_energy_hse06_eV": 6.22, "electron_affinity_hse06_eV": 1.47, "gap_at_face_eV": 3.72, "empty_surface_states_below_conduction_bottom_eV": 0.26, "tensile_surface_stress_averaged_over_directions_N_per_m": 0.0, "outer_atoms_move_out_from_slab_middle_A": {"K": -0.01}}, "ground_state": {"method": "r²SCAN+rVV10", "program": "dft", "energy_above_hull_meV_per_atom": 199, "magnetic_order": "none"}, "notes_on_the_results": {"notes": ["Another cut of this face, which the learned potential puts about as low or lower, wasn't calculated to the end or failed a check.", "The remaining notes are on the crystal's structure and ground state.", "Its volume ends 6% smaller than in the measured structure from which it began. The calculation leaves out thermal and zero-point expansion."]}, "run_times": {"this_property": ["The learned potential PET-OMat, first guess at the structure, which DFT may not use (44 atoms): 15 s on 4 vCPUs (AMD EPYC).", "The learned potential PET-OMat, screening and relaxations of candidate slabs, 6 runs: from 7 s (at most 128 atoms) to 12 min (at most 200 atoms, 8 faces) on 16 vCPUs, summing to 34 min.", "r²SCAN+rVV10 single point, 21 runs: from 8 s (44 atoms, 36 k-points) to 8.4 min (264 atoms, 25 k-points, cell with vacuum) on 16 vCPUs (Intel Xeon), summing to 42 min.", "r²SCAN+rVV10 relaxation in a fixed cell, 4 runs (cell with vacuum): from 67 s (132 atoms, 6 k-points, 11 steps) to 5.2 min (264 atoms, 4 k-points, 12 steps) on 16 vCPUs (Intel Xeon), summing to 11 min.", "r²SCAN+rVV10 single point with band energies, 3 runs: from 5 s (44 atoms, 18 k-points, bands at 1 k-point) to 3.8 min (264 atoms, 4 k-points, bands at 12 k-points, cell with vacuum) on 16 vCPUs (Intel Xeon), summing to 5.2 min.", "r²SCAN+rVV10 single point with band energies (44 atoms, 12 k-points, bands at 1 k-point): 9 s on 4 vCPUs (Intel Xeon).", "HSE06 single point with band energies (44 atoms, 12 k-points, bands at 3 k-points): 18 s on 16 vCPUs (Intel Xeon).", "HSE06 single point, 2 runs (2 k-points, cell with vacuum): 46 s (132 atoms) and 2.3 min (176 atoms) on 16 vCPUs (Intel Xeon).", "Together these used 25 vCPU-hours.", "These runs were for 6 cuts of its faces together."]}}